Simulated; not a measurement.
{"material": "RhTe₂ on Ge(110)", "family": "metallic compounds on silicon and germanium", "design": {"semiconductor": "Ge", "face": "(110)", "contact": "RhTe2"}, "name": "RhTe₂ on Ge(110)", "semiconductor": "Ge", "semiconductor_face": "(110)", "contact": "RhTe2", "contact_structure": "relaxed from COD 1538719", "contact_space_group": "P-3m1", "spin": "none, so any magnetic order is left out", "terminating_element": null, "segregated_element": null, "method": "Periodic cells of alternating semiconductor and contact, each with two interfaces and its own orientation of the contact, which takes the strain. The learned potential PET-MAD chose each cell's endings and arrangement. Our DFT code then relaxed all but the semiconductor's middle in r²SCAN (PAW, 480 eV). A barrier joins r²SCAN's Fermi level to the bulk's HSE06 band edges through the electrostatic potential in that middle, with spin–orbit coupling in the valence edge. It and the interface energy are means of the cell's two interfaces. The interface energy is against the bulk semiconductor and the strained contact, whose strain energy is the learned potential's, at the chemical potentials given, and against the pure element for any added atoms. A relaxation has settled once its forces are under 0.12 eV/Å and the next step promises under 0.03 eV, or once they are under 0.35 eV/Å and two steps have gained under 0.03 eV.", "check_against_measurements": {"summary": "This method failed its comparison with measurements on such contacts. Against published barriers of 12 compound contacts on Si and Ge, half of them sputtered nitrides and most with one reading, it was 0.30 eV off (root mean square). The difference between two contacts was 0.36 eV off, which is worse than the 0.26 eV of predicting none, and had the right sign in only 7 of 18 pairs that differ by 0.2 eV or more. Three of the nitrides, including the worst miss, had an amorphous layer at the interface, which the calculation lacks, but it fails without them too. SiGe and interface energies are unchecked. So these values are this method's, and aren't known to be a real contact's.", "properties": {}}, "known_limit": "In the comparison with measurements, six of the seven contacts on Ge whose electron barriers were calculated under 0.35 eV measure 0.49 to 0.60 eV. So a low calculated electron barrier on Ge, or a high one for holes, is probably not a real contact's.", "notes": ["every interface is clean and at 0 K; the search lets the outer 3 to 4 Å of each crystal mix, which for a reactive metal can take up most or all of the contact, as that may be only 11 Å thick", "the search is short and can miss the lowest arrangement, and the barriers have no image lowering or band bending", "the k-mesh is shifted to leave out the zone's centre, so states at a band's very edge aren't sampled; a negative barrier means that the Fermi level lies in the band, and its size is rough", "VASP supplied the band edges' small steps from the k-mesh to the true extrema, and the spin–orbit shift"], "caution": "Some of these results are doubtful; see the notes after them.", "electron_barrier_eV": 0.66, "hole_barrier_eV": -0.01, "hse06_band_gap_eV": 0.65, "interface_energy_J_per_m2": 0.44, "values_are": "means over the cells", "cells_without_a_result": 0, "barrier_standard_error_eV": 0.1, "barrier_standard_error_is": "from the 0.14 eV by which such a contact's cells usually scatter", "chemical_potentials_against_the_elements_eV": {"Ge": 0.0, "Rh": -0.65, "Te": -0.33}, "cells": [{"contact_face": "(10-10)", "contact_strains_percent": [2.7, 1.9], "area_angstrom2": 45.6, "formula": "Ge56Rh8Te16", "electron_barrier_eV": 0.72, "hole_barrier_eV": -0.07, "interface_energy_J_per_m2": 0.22, "k_mesh": [4, 4, 1], "largest_force_eV_per_angstrom": 0.077, "relaxation_settled": true, "thickest_mixed_layer_angstrom": 0.0, "contact_atoms": 24, "contact_atoms_over_3.6_angstrom_from_the_semiconductors": 16, "structure_from_the_learned_potential": {"lattice_angstrom": [[4.013, 5.676, 0.0], [-4.013, 5.676, 0.0], [1.979, -0.278, 41.599]], "species": ["Te", "Te", "Rh", "Rh", "Te", "Te", "Ge", "Ge", "Ge", "Ge", "Ge", "Ge", "Ge", "Ge", "Ge", "Ge", "Ge", "Ge", "Ge", "Ge", "Ge", "Ge", "Ge", "Ge", "Ge", "Ge", "Ge", "Ge", "Ge", "Ge", "Ge", "Ge", "Ge", "Ge", "Ge", "Ge", "Ge", "Ge", "Ge", "Ge", "Ge", "Ge", "Ge", "Ge", "Ge", "Ge", "Ge", "Ge", "Ge", "Ge", "Ge", "Ge", "Ge", "Ge", "Ge", "Ge", "Ge", "Ge", "Ge", "Ge", "Ge", "Ge", "Te", "Te", "Rh", "Rh", "Te", "Te", "Te", "Te", "Rh", "Rh", "Te", "Te", "Te", "Te", "Rh", "Rh", "Te", "Te"], "cartesian_positions_angstrom": [[0.007, 1.222, -17.657], [0.007, 6.897, -17.657], [2.011, 8.275, -16.551], [-2.002, 8.275, -16.551], [0.005, 9.866, -15.958], [0.005, 4.19, -15.958], [2.01, 7.17, -14.31], [-2.003, 7.169, -14.31], [0.004, 0.093, -13.871], [0.004, 5.769, -13.871], [2.011, 8.482, -12.162], [-2.002, 8.482, -12.161], [0.005, 4.228, -11.99], [0.005, 9.903, -11.99], [-2.004, 7.099, -10.095], [2.01, 7.1, -10.095], [0.003, 5.669, -10.014], [0.002, 11.345, -10.014], [-2.004, 8.5, -8.054], [2.009, 8.499, -8.054], [0.003, 9.926, -8.015], [0.002, 4.25, -8.015], [-2.007, 7.095, -6.02], [2.007, 7.095, -6.02], [-4.013, 5.676, -6.02], [0.0, 5.676, -6.02], [0.0, 9.932, -4.013], [0.0, 4.257, -4.013], [-2.007, 8.514, -4.013], [-2.007, 2.838, -4.013], [-2.007, 7.095, -2.007], [2.007, 7.095, -2.007], [-4.013, 5.676, -2.007], [0.0, 5.676, -2.007], [0.0, 9.932, 0.0], [0.0, 4.257, 0.0], [-2.007, 8.514, 0.0], [-2.007, 2.838, 0.0], [-2.007, 7.095, 2.007], [2.007, 7.095, 2.007], [-4.013, 5.676, 2.007], [0.0, 5.676, 2.007], [0.0, 9.932, 4.013], [0.0, 4.257, 4.013], [-2.007, 8.514, 4.013], [-2.007, 2.838, 4.013], [-2.007, 7.095, 6.02], [2.007, 7.095, 6.02], [-4.013, 5.676, 6.02], [0.0, 5.676, 6.02], [-0.001, 4.246, 8.006], [-0.001, 9.921, 8.006], [2.005, 8.492, 8.07], [-2.008, 8.492, 8.07], [-0.002, 5.693, 9.978], [-0.002, 11.369, 9.978], [-2.009, 7.115, 10.141], [2.005, 7.115, 10.141], [-0.001, 9.826, 11.856], [-0.001, 4.151, 11.856], [-2.009, 8.425, 12.292], [2.005, 8.425, 12.292], [-0.004, 11.403, 13.946], [-0.004, 5.727, 13.946], [-2.012, 7.319, 14.533], [2.002, 7.319, 14.533], [-0.005, 3.018, 15.636], [-0.005, 8.693, 15.636], [2.006, 6.237, 17.058], [-2.007, 6.237, 17.058], [-0.001, 1.972, 18.108], [-0.001, 7.647, 18.108], [2.003, 3.361, 19.174], [-2.01, 3.361, 19.174], [-0.016, 6.284, 20.403], [-0.016, 0.608, 20.403], [1.989, 7.672, 21.469], [-2.024, 7.672, 21.469], [-0.018, 3.402, 22.526], [-0.018, 9.077, 22.526]]}, "structure_relaxed_in_r2scan": {"lattice_angstrom": [[4.013, 5.676, 0.0], [-4.013, 5.676, 0.0], [1.992, 0.0, 41.589]], "species": ["Te", "Te", "Rh", "Rh", "Te", "Te", "Ge", "Ge", "Ge", "Ge", "Ge", "Ge", "Ge", "Ge", "Ge", "Ge", "Ge", "Ge", "Ge", "Ge", "Ge", "Ge", "Ge", "Ge", "Ge", "Ge", "Ge", "Ge", "Ge", "Ge", "Ge", "Ge", "Ge", "Ge", "Ge", "Ge", "Ge", "Ge", "Ge", "Ge", "Ge", "Ge", "Ge", "Ge", "Ge", "Ge", "Ge", "Ge", "Ge", "Ge", "Ge", "Ge", "Ge", "Ge", "Ge", "Ge", "Ge", "Ge", "Ge", "Ge", "Ge", "Ge", "Te", "Te", "Rh", "Rh", "Te", "Te", "Te", "Te", "Rh", "Rh", "Te", "Te", "Te", "Te", "Rh", "Rh", "Te", "Te"], "cartesian_positions_angstrom": [[0.005, 1.177, -17.571], [0.005, 6.852, -17.571], [2.011, 8.276, -16.528], [-2.002, 8.276, -16.528], [0.005, 9.862, -15.952], [0.005, 4.187, -15.952], [2.011, 7.213, -14.261], [-2.003, 7.213, -14.261], [0.004, 0.134, -13.86], [0.004, 5.809, -13.86], [2.01, 8.496, -12.123], [-2.003, 8.496, -12.123], [0.003, 4.232, -11.973], [0.003, 9.908, -11.973], [-2.005, 7.104, -10.078], [2.009, 7.104, -10.078], [0.002, 5.68, -10.01], [0.002, 11.356, -10.01], [-2.005, 8.504, -8.047], [2.008, 8.504, -8.047], [0.001, 9.934, -8.018], [0.001, 4.259, -8.018], [-2.007, 7.095, -6.02], [2.007, 7.095, -6.02], [-4.013, 5.676, -6.02], [0.0, 5.676, -6.02], [0.0, 9.932, -4.013], [0.0, 4.257, -4.013], [-2.007, 8.514, -4.013], [-2.007, 2.838, -4.013], [-2.007, 7.095, -2.007], [2.007, 7.095, -2.007], [-4.013, 5.676, -2.007], [0.0, 5.676, -2.007], [0.0, 9.932, 0.0], [0.0, 4.257, 0.0], [-2.007, 8.514, 0.0], [-2.007, 2.838, 0.0], [-2.007, 7.095, 2.007], [2.007, 7.095, 2.007], [-4.013, 5.676, 2.007], [0.0, 5.676, 2.007], [0.0, 9.932, 4.013], [0.0, 4.257, 4.013], [-2.007, 8.514, 4.013], [-2.007, 2.838, 4.013], [-2.007, 7.095, 6.02], [2.007, 7.095, 6.02], [-4.013, 5.676, 6.02], [0.0, 5.676, 6.02], [-0.001, 4.236, 7.999], [-0.001, 9.912, 7.999], [2.006, 8.486, 8.061], [-2.007, 8.486, 8.061], [-0.001, 5.676, 9.963], [-0.001, 11.352, 9.963], [-2.007, 7.089, 10.109], [2.006, 7.089, 10.109], [-0.001, 9.765, 11.842], [-0.001, 4.089, 11.842], [-2.007, 8.363, 12.255], [2.006, 8.363, 12.255], [-0.002, 11.376, 13.927], [-0.002, 5.7, 13.927], [-2.009, 7.277, 14.514], [2.005, 7.277, 14.514], [-0.002, 3.01, 15.588], [-0.002, 8.686, 15.588], [2.002, 6.239, 17.048], [-2.011, 6.239, 17.048], [-0.005, 1.988, 18.079], [-0.005, 7.663, 18.079], [2.002, 3.342, 19.164], [-2.012, 3.342, 19.164], [-0.008, 6.368, 20.404], [-0.008, 0.692, 20.404], [1.998, 7.731, 21.485], [-2.015, 7.731, 21.485], [-0.009, 3.519, 22.484], [-0.009, 9.195, 22.484]]}}, {"contact_face": "(10-10)", "contact_strains_percent": [2.7, 1.9], "area_angstrom2": 68.3, "formula": "Ge81Rh13Te27", "electron_barrier_eV": 0.6, "hole_barrier_eV": 0.05, "interface_energy_J_per_m2": 0.67, "rough_electron_barriers_at_the_semiconductors_upper_and_lower_faces_from_the_field_in_its_middle_eV": [0.41, 0.8], "k_mesh": [4, 4, 1], "largest_force_eV_per_angstrom": 0.054, "relaxation_settled": true, "thickest_mixed_layer_angstrom": 0.0, "contact_atoms": 40, "contact_atoms_over_3.6_angstrom_from_the_semiconductors": 27, "structure_from_the_learned_potential": {"lattice_angstrom": [[4.013, 5.676, 0.0], [-8.027, 5.676, 0.0], [-3.489, -0.327, 42.62]], "species": ["Te", "Te", "Te", "Rh", "Rh", "Rh", "Te", "Te", "Te", "Ge", "Ge", "Ge", "Ge", "Ge", "Ge", "Ge", "Ge", "Ge", "Ge", "Ge", "Ge", "Ge", "Ge", "Ge", "Ge", "Ge", "Ge", "Ge", "Ge", "Ge", "Ge", "Ge", "Ge", "Ge", "Ge", "Ge", "Ge", "Ge", "Ge", "Ge", "Ge", "Ge", "Ge", "Ge", "Ge", "Ge", "Ge", "Ge", "Ge", "Ge", "Ge", "Ge", "Ge", "Ge", "Ge", "Ge", "Ge", "Ge", "Ge", "Ge", "Ge", "Ge", "Ge", "Ge", "Ge", "Ge", "Ge", "Ge", "Ge", "Ge", "Ge", "Ge", "Ge", "Ge", "Ge", "Ge", "Ge", "Ge", "Ge", "Ge", "Ge", "Ge", "Ge", "Ge", "Ge", "Ge", "Ge", "Ge", "Ge", "Ge", "Te", "Te", "Rh", "Te", "Te", "Te", "Te", "Rh", "Rh", "Rh", "Te", "Te", "Te", "Te", "Te", "Te", "Rh", "Rh", "Rh", "Te", "Te", "Te", "Te", "Te", "Te", "Rh", "Rh", "Rh", "Te", "Te", "Te"], "cartesian_positions_angstrom": [[2.663, 6.62, -15.814], [-3.876, 8.561, -15.732], [-2.507, 4.998, -15.725], [-0.741, 3.303, -14.777], [-3.343, 10.908, -14.675], [-1.796, 7.34, -14.601], [-4.996, 4.172, -14.281], [-6.593, 7.666, -14.102], [0.194, 5.735, -13.819], [-1.918, 2.823, -12.42], [-3.916, 10.0, -12.355], [-2.23, 8.125, -12.182], [2.015, 3.067, -11.814], [-4.126, 3.825, -11.797], [-0.104, 4.318, -11.656], [-1.921, 1.483, -10.228], [-3.978, 11.312, -10.205], [-6.007, 7.073, -10.026], [-4.061, 5.58, -10.047], [-2.083, 7.024, -10.004], [0.038, 5.839, -9.835], [-1.973, 2.814, -8.096], [-4.026, 9.984, -8.088], [-2.061, 8.512, -8.038], [-6.0, 8.507, -8.023], [-4.024, 4.21, -8.018], [0.023, 4.259, -7.985], [-2.007, 7.095, -6.02], [-6.02, 7.095, -6.02], [2.007, 7.095, -6.02], [-4.013, 5.676, -6.02], [-8.027, 5.676, -6.02], [0.0, 5.676, -6.02], [-4.013, 4.257, -4.013], [-4.013, 9.932, -4.013], [0.0, 4.257, -4.013], [-2.007, 8.514, -4.013], [-6.02, 8.514, -4.013], [-2.007, 2.838, -4.013], [-2.007, 7.095, -2.007], [-6.02, 7.095, -2.007], [2.007, 7.095, -2.007], [-4.013, 5.676, -2.007], [-8.027, 5.676, -2.007], [0.0, 5.676, -2.007], [-4.013, 4.257, 0.0], [-4.013, 9.932, 0.0], [0.0, 4.257, 0.0], [-2.007, 8.514, 0.0], [-6.02, 8.514, 0.0], [-2.007, 2.838, 0.0], [-2.007, 7.095, 2.007], [-6.02, 7.095, 2.007], [2.007, 7.095, 2.007], [-4.013, 5.676, 2.007], [-8.027, 5.676, 2.007], [0.0, 5.676, 2.007], [-4.013, 4.257, 4.013], [-4.013, 9.932, 4.013], [0.0, 4.257, 4.013], [-2.007, 8.514, 4.013], [-6.02, 8.514, 4.013], [-2.007, 2.838, 4.013], [-2.007, 7.095, 6.02], [-6.02, 7.095, 6.02], [2.007, 7.095, 6.02], [-4.013, 5.676, 6.02], [-8.027, 5.676, 6.02], [0.0, 5.676, 6.02], [2.004, 2.858, 7.998], [-4.012, 4.252, 8.034], [-0.015, 4.265, 8.042], [-2.011, 2.823, 8.042], [-2.013, 8.51, 8.042], [-4.012, 9.947, 8.054], [-6.039, 7.106, 9.976], [-4.025, 5.704, 10.024], [2.011, 7.041, 10.038], [-0.031, 5.664, 10.082], [-2.021, 7.123, 10.088], [-3.997, 11.317, 10.108], [-5.928, 8.549, 11.926], [-4.038, 4.214, 11.997], [-2.025, 2.799, 12.037], [0.021, 4.183, 12.064], [-2.112, 8.583, 12.092], [-4.039, 10.135, 12.298], [-6.264, 7.124, 13.886], [-1.886, 7.205, 14.14], [-0.087, 5.525, 14.15], [-4.011, 5.575, 14.291], [-2.065, 1.516, 14.378], [-4.03, 11.28, 14.456], [-5.064, 8.99, 15.447], [-0.508, 4.452, 16.551], [-1.871, 8.079, 16.683], [-7.316, 6.237, 16.856], [1.499, 3.017, 17.609], [-5.285, 4.826, 17.681], [0.144, 6.734, 17.727], [2.159, 5.348, 18.714], [-3.231, 3.431, 18.689], [-4.612, 7.154, 18.737], [0.285, 2.573, 19.96], [-1.055, 6.3, 19.997], [-2.411, 10.072, 19.984], [-0.443, 8.656, 21.04], [-5.814, 6.747, 21.054], [0.926, 4.91, 21.084], [1.561, 7.268, 22.131], [-3.817, 5.338, 22.119], [-5.138, 9.11, 22.11], [-0.366, 4.402, 23.361], [-1.718, 8.225, 23.358], [-7.094, 6.312, 23.364], [-5.071, 4.916, 24.414], [1.634, 2.984, 24.418], [0.266, 6.778, 24.416], [-3.11, 3.456, 25.472], [-4.36, 7.262, 25.467], [2.235, 5.358, 25.448]]}, "structure_relaxed_in_r2scan": {"lattice_angstrom": [[4.013, 5.676, 0.0], [-8.027, 5.676, 0.0], [-3.399, -0.297, 42.615]], "species": ["Te", "Te", "Te", "Rh", "Rh", "Rh", "Te", "Te", "Te", "Ge", "Ge", "Ge", "Ge", "Ge", "Ge", "Ge", "Ge", "Ge", "Ge", "Ge", "Ge", "Ge", "Ge", "Ge", "Ge", "Ge", "Ge", "Ge", "Ge", "Ge", "Ge", "Ge", "Ge", "Ge", "Ge", "Ge", "Ge", "Ge", "Ge", "Ge", "Ge", "Ge", "Ge", "Ge", "Ge", "Ge", "Ge", "Ge", "Ge", "Ge", "Ge", "Ge", "Ge", "Ge", "Ge", "Ge", "Ge", "Ge", "Ge", "Ge", "Ge", "Ge", "Ge", "Ge", "Ge", "Ge", "Ge", "Ge", "Ge", "Ge", "Ge", "Ge", "Ge", "Ge", "Ge", "Ge", "Ge", "Ge", "Ge", "Ge", "Ge", "Ge", "Ge", "Ge", "Ge", "Ge", "Ge", "Ge", "Ge", "Ge", "Te", "Te", "Rh", "Te", "Te", "Te", "Te", "Rh", "Rh", "Rh", "Te", "Te", "Te", "Te", "Te", "Te", "Rh", "Rh", "Rh", "Te", "Te", "Te", "Te", "Te", "Te", "Rh", "Rh", "Rh", "Te", "Te", "Te"], "cartesian_positions_angstrom": [[2.666, 6.6, -15.794], [-3.934, 8.571, -15.681], [-2.56, 4.977, -15.68], [-0.744, 3.316, -14.776], [-3.306, 10.911, -14.673], [-1.845, 7.32, -14.602], [-4.991, 4.13, -14.249], [-6.61, 7.671, -14.085], [0.154, 5.739, -13.836], [-1.904, 2.806, -12.398], [-3.876, 10.037, -12.331], [-2.224, 8.119, -12.166], [2.043, 3.107, -11.797], [-4.096, 3.819, -11.764], [-0.103, 4.309, -11.64], [-1.91, 1.478, -10.199], [-3.973, 11.317, -10.167], [-6.004, 7.082, -10.01], [-4.054, 5.595, -10.028], [-2.062, 7.015, -9.973], [0.056, 5.835, -9.818], [-1.975, 2.821, -8.093], [-4.012, 9.976, -8.075], [-2.049, 8.514, -8.029], [-5.993, 8.515, -8.015], [-4.017, 4.209, -8.014], [0.025, 4.252, -7.971], [-2.007, 7.095, -6.02], [-6.02, 7.095, -6.02], [2.007, 7.095, -6.02], [-4.013, 5.676, -6.02], [-8.027, 5.676, -6.02], [0.0, 5.676, -6.02], [-4.013, 4.257, -4.013], [-4.013, 9.932, -4.013], [0.0, 4.257, -4.013], [-2.007, 8.514, -4.013], [-6.02, 8.514, -4.013], [-2.007, 2.838, -4.013], [-2.007, 7.095, -2.007], [-6.02, 7.095, -2.007], [2.007, 7.095, -2.007], [-4.013, 5.676, -2.007], [-8.027, 5.676, -2.007], [0.0, 5.676, -2.007], [-4.013, 4.257, 0.0], [-4.013, 9.932, 0.0], [0.0, 4.257, 0.0], [-2.007, 8.514, 0.0], [-6.02, 8.514, 0.0], [-2.007, 2.838, 0.0], [-2.007, 7.095, 2.007], [-6.02, 7.095, 2.007], [2.007, 7.095, 2.007], [-4.013, 5.676, 2.007], [-8.027, 5.676, 2.007], [0.0, 5.676, 2.007], [-4.013, 4.257, 4.013], [-4.013, 9.932, 4.013], [0.0, 4.257, 4.013], [-2.007, 8.514, 4.013], [-6.02, 8.514, 4.013], [-2.007, 2.838, 4.013], [-2.007, 7.095, 6.02], [-6.02, 7.095, 6.02], [2.007, 7.095, 6.02], [-4.013, 5.676, 6.02], [-8.027, 5.676, 6.02], [0.0, 5.676, 6.02], [2.009, 2.85, 7.993], [-4.008, 4.253, 8.033], [-0.008, 4.26, 8.036], [-2.01, 2.825, 8.04], [-2.011, 8.509, 8.04], [-4.009, 9.944, 8.045], [-6.038, 7.097, 9.96], [-4.014, 5.704, 10.018], [2.016, 7.042, 10.03], [-0.024, 5.666, 10.062], [-2.007, 7.119, 10.078], [-3.998, 11.313, 10.09], [-5.92, 8.547, 11.904], [-4.018, 4.218, 11.99], [-2.007, 2.798, 12.03], [0.035, 4.188, 12.042], [-2.098, 8.593, 12.077], [-4.04, 10.143, 12.269], [-6.248, 7.127, 13.864], [-1.87, 7.196, 14.116], [-0.044, 5.527, 14.124], [-4.024, 5.567, 14.294], [-2.001, 1.509, 14.376], [-3.991, 11.259, 14.457], [-5.081, 9.018, 15.449], [-0.479, 4.449, 16.526], [-1.889, 8.092, 16.652], [-7.366, 6.282, 16.899], [1.522, 3.031, 17.615], [-5.318, 4.85, 17.646], [0.132, 6.737, 17.693], [2.144, 5.364, 18.733], [-3.262, 3.45, 18.632], [-4.631, 7.155, 18.738], [0.276, 2.589, 19.959], [-1.039, 6.325, 19.966], [-2.43, 10.085, 19.947], [-0.478, 8.696, 20.994], [-5.834, 6.752, 21.053], [0.878, 4.923, 21.096], [1.522, 7.309, 22.093], [-3.85, 5.362, 22.116], [-5.197, 9.115, 22.124], [-0.377, 4.382, 23.376], [-1.675, 8.2, 23.332], [-7.082, 6.28, 23.366], [-5.066, 4.898, 24.406], [1.605, 2.956, 24.405], [0.293, 6.743, 24.383], [-3.095, 3.452, 25.431], [-4.368, 7.251, 25.433], [2.261, 5.344, 25.412]]}}], "notes_on_the_results": {"notes": ["at hole barriers under 0.02 eV the Fermi level is inside r²SCAN's own valence band, whose holes may hold the barrier up"]}, "run_times": ["structure search with the learned potential PET-MAD, 2 runs (80 to 121 atoms): 349 to 532 s each on 16 vCPUs (AMD EPYC).", "r²SCAN relaxation in our DFT code, 2 runs (80 to 121 atoms): 71 to 154 s each on 16 vCPUs (AMD EPYC).", "r²SCAN single point in our DFT code (80 atoms): 248 s on 16 vCPUs (AMD EPYC).", "r²SCAN single point in our DFT code (121 atoms): 195 s on 16 vCPUs (AMD EPYC)."]}